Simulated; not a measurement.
{"formula": "Na2Sn(OH)6", "space_group": "R-3", "property": "spin–orbit splittings at the band edges", "method": {"name": "r²SCAN with spin–orbit coupling", "program": "dft", "known_error": "In our tests on 11 semiconductors with no atom heavier than tellurium, r²SCAN's split-off energies were typically 5% under the measured ones (in Carrier and Wei, arXiv:cond-mat/0403409), while its gaps are usually too narrow, and its spin splittings have had only one test against measurement (Sakano et al., arXiv:1205.3005)."}, "notes": ["The bands, and so the gap, were made self-consistent with spin–orbit coupling, with no atom moved.", "The crystal has an inversion, which with time reversal keeps every level twofold, so no band's spins are split.", "Coordinates of k are in the reciprocal axes of the conventional cell.", "The remaining notes are on the crystal's structure and ground state.", "A real form can lie above another if it is made at high pressure or temperature. DFT can also misrank two forms, as r²SCAN puts rutile above anatase, and hcp Co above bcc.", "The gap in r²SCAN+rVV10 is typically 20 to 30% too narrow, by our tests."], "structure": {"cell": {"a": 5.875, "c": 13.922}, "sites": [["Na", "6c", 0, 0, 0.333], ["Sn", "3a", 0, 0, 0], ["O", "18f", 0.0017, 0.296, 0.0813], ["H", "18f", 0.039, 0.2787, 0.1476]], "relaxed_in": "r²SCAN+rVV10", "starting_structure": "a measured one from the Crystallography Open Database"}, "values": {"r²SCAN_gap_without_the_coupling_eV": 4.25, "r²SCAN_gap_with_the_coupling_eV": 4.25, "valence_top_at": "zone-boundary point k = (0, 0.5, 1)", "conduction_bottom_at": "Γ", "valence_spin_splitting_meV": 0, "valence_spin_splitting_coefficient_α_eV_Å": 0, "conduction_spin_splitting_meV": 0, "conduction_spin_splitting_coefficient_α_eV_Å": 0}, "ground_state": {"method": "r²SCAN+rVV10", "program": "dft", "energy_above_hull_meV_per_atom": 8, "magnetic_order": "none"}, "notes_on_the_results": {"notes": ["Without the coupling, neither edge is a threefold level that lies clear of the other bands, so no split-off energy is given.", "The remaining notes are on the crystal's structure and ground state.", "The crystal lies 8 meV per atom above another structure of this formula, one from OQMD in space group P-3."]}, "run_times": {"this_property": ["r²SCAN single point, 2 runs (15 atoms): 7 s (4×4×4 k-mesh) and 11 s (7×7×7 k-mesh) on 4 vCPUs (AMD EPYC).", "r²SCAN single point with band energies, 2 runs (15 atoms, 4×4×4 k-mesh): 7 s (bands at 25 k-points) and 10 s (bands at 81 k-points) on 4 vCPUs (AMD EPYC).", "r²SCAN+SOC single point with band energies (15 atoms, 4×4×4 k-mesh, with a search for the band edges over many further k-points): 7 s on 16 vCPUs (AMD EPYC).", "Together these used 4.2 vCPU-minutes."]}}